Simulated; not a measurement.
{"material": "amorphous SiO₂/largely crystalline HfO₂ with an oxide layer of 50% Po and 50% Th", "family": "dipole layers between amorphous silica and largely crystalline hafnia", "design": {"dopant": "Th", "codopant": "Po", "share": 50}, "added_cations_1e14_per_cm2": {"Po": 3.63, "Th": 3.63}, "method": "Learned potentials made this structure. NEP89 quenched the two films, and PET-MAD relaxed them, and then, with every mass set to 25 u, melted the middle of the stack at 5000 K, held it at 3200 K for 4.5 ps, cooled it to 1400 K in 9 ps and then to 100 K, and relaxed it. r²SCAN at 500 eV (PAW, Γ point, dipole correction) then relaxed it for up to 12 steps, towards 0.12 eV/Å. Atoms tagged 0 stayed where the potentials put them, and those tagged 2 moved as one body. The undoped stacks' and crystalline oxides' values were calculated beforehand in the DFT code, with the same PAW files. A threshold shift is the vacuum step of a blank, which is the same stack with a layer of HfO₂, less this stack's.", "check_against_measurements": "This method missed its check: for six elements, differences between mean shifts were 0.32 V off, where 0.25 was allowed and predicting no change gives 0.44. That supports a large change's direction, and not its size. The other quantities are unchecked. No measured shift was compared for Po. No measured shift was compared for Th.", "limits": "There is no silicon channel, gate metal or fixed charge, and the layer was put at the interface by hand. The potentials have no explicit long-range electrostatics. PET-MAD's energies favour large dipoles more than r²SCAN's do, so it probably exaggerates differences between layers. The slab's free faces can set its gap. The melt's height is fixed by an assumed volume for each oxide, which the added thickness mostly repeats.", "note": "This is one small glass. Its step scatters from glass to glass by 0.6 to 1.2 V, depending on the layer, so only the mean of many is a prediction. A state's shares are as the DFT code divides it among the atoms, and another division would give other shares.", "zero_of_the_shifts": "The blank only adds HfO₂ to HfO₂, which should shift nothing, yet its vacuum step lies 0.26 ± 0.05 V from that of the stack with no layer, for an unknown cause. So the zero of these shifts is unsure by about that much, and those from the blank were mostly more negative than the measured ones.", "threshold_shift_of_all_cells_V": {"mean": -0.834, "standard_error": 0.07, "cells": 127, "mean_from_the_stack_with_no_layer": -0.569}, "r2SCAN": {"vacuum_step_hafnia_less_silica_eV": -1.166, "slab_gap_eV": 3.667, "highest_filled_state_shares": {"O": 0.95, "Si": 0.03, "Hf": 0.01, "Th": 0.01, "Po": 0.01}, "lowest_empty_state_shares": {"O": 0.52, "Si": 0.0, "Hf": 0.23, "Th": 0.0, "Po": 0.24}, "threshold_shift_V": -0.223, "largest_force_left_eV_per_angstrom": 0.115, "dopants": {"Po": {"effective_coordination_number": 3.52, "oxygen_bond_angstrom": 2.071, "share_of_its_oxygens_on_Si": 0.44, "share_of_its_oxygens_on_Hf": 0.5}, "Th": {"effective_coordination_number": 4.82, "oxygen_bond_angstrom": 2.317, "share_of_its_oxygens_on_Si": 0.52, "share_of_its_oxygens_on_Hf": 0.52}}, "Si_O_Si_bridges": 38, "oxygens_on_one_Si": 20, "O_O_bonds": 0}, "structure_from_the_learned_potentials": {"cell_angstrom": [10.5, 10.5, 30.0], "elements": "O O O Si O O Si Si O O O O O O Si O O Si Si O O O Si O O Si Si Si Si O O O Si Si O O O O O O O O O Si O Si O O O O O O Si Si Si O Si O Si O Si O O Si O Si Si O O O O O O O Hf O O O Hf O O O Hf O O O O Hf Hf Hf O Hf Hf Hf O Hf Hf O Hf O Hf Hf O O O Hf Hf O O O O O Hf O O O Hf O O O Hf Hf O Hf O Hf Hf O O O O O O O O O Hf O O O O O O O O Th Po O O O O O O Po Po O Th O Th O Th O O Po O O O O", "tags": "001010111011001110000110000011110101011110001100110011000111111100001100212122211211121222112121112111212212211112122212222121111112221122221212111111111111111111111111", "positions_angstrom": [[1.993, 1.491, 9.019], [4.124, 2.274, 7.622], [5.084, 6.036, 10.85], [9.264, 4.665, 6.098], [8.708, 8.927, 10.156], [5.684, 2.677, 5.591], [4.979, 9.078, 9.464], [3.815, 6.938, 11.248], [9.07, 2.45, 12.545], [8.797, 4.752, 7.653], [0.82, 0.222, 14.934], [3.918, 7.41, 12.855], [2.145, 7.383, 8.082], [10.11, 0.345, 8.775], [6.434, 6.416, 10.04], [9.598, 4.915, 13.797], [3.017, 3.772, 9.869], [0.971, 0.713, 8.012], [4.201, 2.12, 6.016], [4.209, 0.537, 5.654], [8.827, 8.846, 6.108], [6.674, 2.893, 11.727], [8.675, 10.353, 9.392], [0.707, 1.694, 6.729], [6.186, 9.282, 6.087], [2.077, 8.446, 6.85], [9.853, 7.606, 6.418], [4.667, 9.713, 6.475], [5.109, 1.866, 15.367], [6.169, 8.578, 12.853], [9.539, 5.401, 18.513], [6.861, 5.102, 9.17], [0.854, 7.152, 9.047], [5.246, 2.678, 12.494], [7.365, 2.613, 7.722], [6.081, 7.834, 9.232], [4.688, 10.034, 8.064], [3.731, 8.18, 10.199], [7.093, 4.072, 19.395], [0.922, 8.274, 10.196], [0.887, 9.836, 17.472], [10.065, 7.369, 8.044], [2.804, 2.816, 5.444], [7.881, 3.848, 8.639], [9.409, 2.574, 18.472], [8.146, 2.356, 11.221], [1.689, 9.894, 7.454], [1.978, 3.761, 7.72], [8.593, 3.336, 9.984], [7.47, 6.759, 11.304], [3.549, 8.567, 6.174], [7.71, 10.076, 8.111], [4.712, 8.729, 13.52], [1.848, 4.738, 10.554], [2.926, 2.761, 8.589], [8.186, 3.61, 5.425], [1.425, 3.113, 6.335], [5.125, 10.188, 10.605], [9.445, 6.69, 17.485], [8.556, 7.88, 13.386], [7.145, 7.256, 12.884], [0.996, 3.925, 11.618], [3.775, 10.022, 13.256], [1.148, 6.533, 15.337], [9.304, 6.249, 5.681], [7.235, 2.443, 6.099], [7.643, 9.903, 6.5], [7.726, 0.898, 5.809], [8.114, 0.909, 10.481], [2.572, 5.961, 11.344], [0.268, 4.088, 5.764], [0.856, 7.983, 5.866], [8.389, 4.815, 24.523], [1.998, 6.244, 19.421], [1.844, 3.062, 24.147], [5.518, 3.423, 15.794], [8.386, 1.316, 24.518], [0.373, 10.064, 22.761], [9.759, 8.313, 23.048], [7.229, 8.043, 20.512], [7.136, 1.686, 20.572], [0.371, 3.065, 22.759], [2.94, 2.792, 17.463], [1.982, 1.543, 12.755], [4.568, 4.015, 13.087], [3.096, 10.07, 22.563], [10.268, 8.208, 20.847], [1.845, 10.064, 24.149], [1.845, 6.562, 24.142], [7.096, 6.563, 24.15], [4.279, 1.329, 20.775], [0.172, 6.368, 20.117], [4.511, 8.315, 23.045], [7.345, 10.04, 20.43], [3.139, 8.315, 24.515], [0.057, 9.538, 19.215], [6.034, 4.607, 17.461], [8.066, 7.378, 17.142], [7.092, 3.063, 24.147], [3.31, 0.758, 17.982], [8.71, 3.058, 20.212], [9.857, 3.737, 17.018], [0.696, 1.314, 24.575], [5.228, 6.204, 18.754], [3.139, 4.813, 24.513], [9.759, 1.314, 23.047], [3.931, 10.008, 19.454], [5.948, 8.317, 24.575], [5.621, 3.062, 22.757], [3.48, 1.827, 15.632], [8.683, 10.092, 19.052], [3.48, 4.749, 17.065], [5.526, 2.99, 20.299], [3.098, 6.565, 22.559], [1.828, 10.31, 20.016], [5.624, 6.565, 22.76], [4.506, 1.313, 23.047], [0.698, 4.816, 24.573], [3.676, 8.607, 18.028], [8.347, 10.064, 22.564], [7.094, 10.064, 24.147], [9.757, 4.814, 23.048], [8.389, 8.314, 24.521], [3.333, 6.56, 18.001], [0.698, 8.311, 24.574], [5.743, 6.786, 20.57], [9.908, 9.466, 14.422], [5.78, 0.646, 16.181], [0.595, 7.901, 14.678], [4.485, 8.279, 20.829], [5.484, 6.171, 16.309], [8.346, 6.564, 22.565], [0.374, 6.563, 22.753], [5.947, 4.813, 24.572], [9.837, 4.675, 20.936], [4.855, 3.111, 18.452], [4.51, 4.813, 23.043], [5.945, 1.313, 24.574], [3.092, 3.059, 22.56], [3.138, 1.315, 24.523], [4.982, 4.81, 21.003], [8.343, 3.067, 22.563], [10.304, 9.651, 12.45], [5.625, 10.065, 22.754], [1.813, 5.347, 14.465], [0.737, 3.04, 13.603], [1.736, 1.73, 20.842], [8.267, 9.721, 15.539], [1.201, 3.2, 16.527], [10.395, 5.989, 16.299], [2.395, 7.136, 16.247], [4.743, 8.604, 15.127], [1.886, 2.895, 19.243], [9.826, 7.947, 11.523], [7.979, 3.928, 14.305], [5.545, 1.732, 13.799], [2.524, 9.954, 16.129], [6.521, 6.056, 13.746], [6.626, 9.138, 16.698], [10.051, 1.447, 20.859], [4.28, 5.524, 14.645], [0.852, 5.609, 9.564], [9.388, 2.727, 15.288], [3.116, 0.359, 11.476], [4.282, 1.982, 11.406], [5.908, 10.033, 19.023], [10.375, 7.657, 18.416], [7.888, 4.476, 16.484]]}, "structure_after_r2SCAN": {"cell_angstrom": [10.5, 10.5, 30.0], "elements": "O O O Si O O Si Si O O O O O O Si O O Si Si O O O Si O O Si Si Si Si O O O Si Si O O O O O O O O O Si O Si O O O O O O Si Si Si O Si O Si O Si O O Si O Si Si O O O O O O O Hf O O O Hf O O O Hf O O O O Hf Hf Hf O Hf Hf Hf O Hf Hf O Hf O Hf Hf O O O Hf Hf O O O O O Hf O O O Hf O O O Hf Hf O Hf O Hf Hf O O O O O O O O O Hf O O O O O O O O Th Po O O O O O O Po Po O Th O Th O Th O O Po O O O O", "tags": "001010111011001110000110000011110101011110001100110011000111111100001100212122211211121222112121112111212212211112122212222121111112221122221212111111111111111111111111", "positions_angstrom": [[1.993, 1.491, 9.019], [4.124, 2.274, 7.622], [5.084, 5.987, 10.781], [9.264, 4.665, 6.098], [8.712, 8.916, 10.158], [5.684, 2.677, 5.591], [5.025, 9.031, 9.426], [3.818, 6.891, 11.166], [9.119, 2.402, 12.478], [8.797, 4.752, 7.653], [1.002, 0.005, 14.857], [3.947, 7.327, 12.772], [2.145, 7.383, 8.082], [10.11, 0.345, 8.775], [6.435, 6.374, 9.98], [9.639, 4.837, 13.705], [3.05, 3.792, 9.843], [0.971, 0.713, 8.012], [4.201, 2.12, 6.016], [4.209, 0.537, 5.654], [8.827, 8.846, 6.108], [6.727, 2.902, 11.663], [8.68, 10.334, 9.384], [0.707, 1.694, 6.729], [6.186, 9.282, 6.087], [2.077, 8.446, 6.85], [9.853, 7.606, 6.418], [4.667, 9.713, 6.475], [5.241, 1.65, 15.203], [6.238, 8.451, 12.781], [9.675, 5.098, 18.362], [6.832, 5.052, 9.128], [0.854, 7.152, 9.047], [5.29, 2.568, 12.36], [7.365, 2.613, 7.722], [6.097, 7.774, 9.154], [4.688, 10.034, 8.064], [3.747, 8.14, 10.131], [7.274, 3.721, 19.269], [0.937, 8.25, 10.211], [1.029, 9.484, 17.342], [10.065, 7.369, 8.044], [2.804, 2.816, 5.444], [7.881, 3.848, 8.639], [9.572, 2.228, 18.308], [8.188, 2.343, 11.164], [1.689, 9.894, 7.454], [1.978, 3.761, 7.72], [8.646, 3.34, 9.952], [7.499, 6.682, 11.219], [3.549, 8.567, 6.174], [7.71, 10.076, 8.111], [4.782, 8.607, 13.436], [1.838, 4.719, 10.495], [2.926, 2.761, 8.589], [8.186, 3.61, 5.425], [1.425, 3.113, 6.335], [5.234, 10.064, 10.611], [9.583, 6.408, 17.356], [8.599, 7.721, 13.362], [7.205, 7.12, 12.817], [0.99, 3.856, 11.51], [3.856, 9.909, 13.192], [1.258, 6.296, 15.193], [9.304, 6.249, 5.681], [7.235, 2.443, 6.099], [7.643, 9.903, 6.5], [7.726, 0.898, 5.809], [8.112, 0.899, 10.448], [2.552, 5.947, 11.285], [0.268, 4.088, 5.764], [0.856, 7.983, 5.866], [8.598, 4.428, 24.348], [2.157, 5.908, 19.251], [2.053, 2.676, 23.972], [5.697, 3.183, 15.634], [8.595, 0.929, 24.343], [0.582, 9.677, 22.586], [9.968, 7.926, 22.873], [7.422, 7.675, 20.344], [7.319, 1.307, 20.429], [0.58, 2.678, 22.584], [3.087, 2.526, 17.35], [2.098, 1.45, 12.627], [4.56, 3.853, 12.995], [3.305, 9.684, 22.388], [10.457, 7.859, 20.708], [2.054, 9.677, 23.974], [2.054, 6.175, 23.968], [7.305, 6.176, 23.976], [4.455, 0.961, 20.611], [0.338, 6.018, 19.963], [4.72, 7.928, 22.87], [7.521, 9.673, 20.295], [3.348, 7.928, 24.34], [0.226, 9.225, 19.092], [6.166, 4.332, 17.324], [8.226, 7.126, 16.998], [7.301, 2.676, 23.972], [3.465, 0.446, 17.855], [8.892, 2.675, 20.064], [9.98, 3.456, 16.906], [0.905, 0.927, 24.4], [5.357, 5.852, 18.643], [3.348, 4.426, 24.338], [9.968, 0.927, 22.872], [4.101, 9.66, 19.326], [6.157, 7.93, 24.4], [5.83, 2.675, 22.582], [3.624, 1.606, 15.521], [8.842, 9.747, 18.919], [3.668, 4.457, 16.922], [5.718, 2.626, 20.123], [3.307, 6.178, 22.384], [2.025, 9.958, 19.879], [5.833, 6.178, 22.586], [4.715, 0.926, 22.872], [0.907, 4.429, 24.398], [3.876, 8.298, 17.867], [8.556, 9.677, 22.389], [7.303, 9.677, 23.972], [9.966, 4.427, 22.873], [8.598, 7.927, 24.346], [3.497, 6.266, 17.852], [0.907, 7.924, 24.399], [5.95, 6.406, 20.426], [10.054, 9.291, 14.426], [5.905, 0.404, 15.977], [0.727, 7.674, 14.538], [4.697, 7.915, 20.663], [5.615, 5.953, 16.227], [8.555, 6.177, 22.39], [0.582, 6.176, 22.578], [6.156, 4.426, 24.397], [10.042, 4.289, 20.758], [5.019, 2.792, 18.294], [4.719, 4.426, 22.868], [6.154, 0.926, 24.399], [3.301, 2.672, 22.385], [3.347, 0.928, 24.348], [5.157, 4.422, 20.84], [8.552, 2.68, 22.388], [10.308, 9.573, 12.445], [5.834, 9.678, 22.58], [1.896, 5.111, 14.292], [0.828, 2.965, 13.495], [1.952, 1.371, 20.703], [8.457, 9.603, 15.546], [1.342, 2.995, 16.44], [10.538, 5.735, 16.166], [2.547, 6.822, 16.085], [4.815, 8.385, 15.03], [2.08, 2.564, 19.144], [9.823, 7.913, 11.485], [8.1, 3.764, 14.205], [5.608, 1.557, 13.611], [2.712, 9.712, 16.018], [6.562, 5.898, 13.624], [6.774, 8.909, 16.609], [10.264, 1.066, 20.684], [4.39, 5.389, 14.54], [0.83, 5.599, 9.529], [9.512, 2.548, 15.126], [3.213, 0.279, 11.421], [4.368, 1.893, 11.223], [6.084, 9.702, 18.867], [10.523, 7.339, 18.305], [8.022, 4.253, 16.373]]}, "run_times": ["melt and quench of 2 cells with the learned potential PET-MAD, 64 runs (168 atoms): 4,283 to 6,099 s each on 4 vCPUs (AMD EPYC).", "r²SCAN relaxation, 128 runs (168 atoms): 510 to 3,477 s each on 16 vCPUs (AMD EPYC, Intel Xeon).", "HSE06 single point, 4 runs (168 atoms): 760 to 1,526 s each on 16 vCPUs (AMD EPYC, Intel Xeon)."]}